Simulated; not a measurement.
{"series": "Permittivity and gap: Ruddlesden–Popper Sr₂TiO₄ with 2 M for Ti in 4 formula units, in the lowest arrangement found, stress-free", "what_changes": "M", "about": "These values are gathered from the members' own records, and the series may have further members that aren't given here. A pair of members is compared in the methods that have both. The methods disagree on it if two put it in opposite orders, each by more than any stated margin, and it's otherwise too close to tell if one is within that margin. Signs are counted likewise. A percentage is null where the mean size is within the margin. Agreement between methods doesn't show that they're right.", "quantities": [{"quantity": "1000 over the mean static permittivity", "methods_and_checks": ["DFT in VASP at 0 K, in small ordered cells, from structures that the learned potential PET-MAD proposed. Each functional has its own relaxations. A ferroelectric cell's permittivity is that of one frozen domain. So a dopant or strain that makes it more polar can lower it here, and yet raise it at room temperature, by bringing the Curie point nearer. No such permittivity has a check against measurements. Of the checks against measurements that bear on such cells, r²SCAN+rVV10 passed 2 and missed 3, as the members' records say. It missed the check of changes with doping and alloying. A doped cell is one arrangement in one shape of cell, either of which can decide the sign of a change."], "members": [{"member": "Hf", "r²SCAN+rVV10": 32.1, "PBEsol": 31.7, "LDA": 34.9}, {"member": "Sn", "note": "Its own record lists a doubt.", "r²SCAN+rVV10": 40.4, "PBEsol": 41.0, "LDA": 44.4}, {"member": "Zr", "r²SCAN+rVV10": 30.7, "PBEsol": 29.5, "LDA": 33.5}], "agreement": {"margin": 0.5, "all methods": {"on_each_member's_sign": {"agree": 3, "disagree": 0}, "on_each_pair's_order": {"agree": 3, "disagree": 0}}, "PBEsol against r²SCAN+rVV10": {"on_each_member's_sign": {"agree": 3, "disagree": 0}, "on_each_pair's_order": {"agree": 3, "disagree": 0}, "mean_difference": -0.333, "mean_absolute_difference_as_percent_of_the_mean_size": 2.1, "mean_absolute_difference_in_changes_between_members_as_percent_of_their_mean_size": 18.6}, "LDA against r²SCAN+rVV10": {"on_each_member's_sign": {"agree": 3, "disagree": 0}, "on_each_pair's_order": {"agree": 3, "disagree": 0}, "mean_difference": 3.2, "mean_absolute_difference_as_percent_of_the_mean_size": 9.3, "mean_absolute_difference_in_changes_between_members_as_percent_of_their_mean_size": 12.4}}}, {"quantity": "the permittivity between fields of ±1 MV/cm along the most polarisable axis", "methods_and_checks": ["DFT in VASP at 0 K, in small ordered cells, from structures that the learned potential PET-MAD proposed. Each functional has its own relaxations. Of the checks against measurements that bear on such cells, r²SCAN+rVV10 passed none and missed 1, as the members' records say. A doped cell is one arrangement in one shape of cell, either of which can decide the sign of a change."], "members": [{"member": "Hf", "r²SCAN+rVV10": 37.8, "PBEsol": 38.0, "LDA": 34.3}, {"member": "Sn", "note": "Its own record lists a doubt.", "r²SCAN+rVV10": 29.0, "PBEsol": 28.2, "LDA": 25.9}, {"member": "Zr", "r²SCAN+rVV10": 39.7, "PBEsol": 41.1, "LDA": 36.2}], "agreement": {"margin": 1.1, "all methods": {"on_each_member's_sign": {"agree": 3, "disagree": 0}, "on_each_pair's_order": {"agree": 3, "disagree": 0}}, "PBEsol against r²SCAN+rVV10": {"on_each_member's_sign": {"agree": 3, "disagree": 0}, "on_each_pair's_order": {"agree": 3, "disagree": 0}, "mean_difference": 0.267, "mean_absolute_difference_as_percent_of_the_mean_size": 2.3, "mean_absolute_difference_in_changes_between_members_as_percent_of_their_mean_size": 20.6}, "LDA against r²SCAN+rVV10": {"on_each_member's_sign": {"agree": 3, "disagree": 0}, "on_each_pair's_order": {"agree": 3, "disagree": 0}, "mean_difference": -3.37, "mean_absolute_difference_as_percent_of_the_mean_size": 9.5, "mean_absolute_difference_in_changes_between_members_as_percent_of_their_mean_size": 3.7}}}, {"quantity": "the gap, in eV", "methods_and_checks": ["DFT in VASP at 0 K, in small ordered cells, from structures that the learned potential PET-MAD proposed. Each functional has its own relaxations, but for the hybrids and any G₀W₀, which are on the r²SCAN+rVV10 structures. Of the checks against measurements that bear on such cells, HSE06 passed 1 and missed none, as the members' records say. A doped cell is one arrangement in one shape of cell, either of which can decide the sign of a change."], "members": [{"member": "Hf", "r²SCAN+rVV10": 3.08, "PBEsol": 2.66, "LDA": 2.67, "HSE06": 4.21, "dielectric-dependent hybrid": 4.69}, {"member": "Sn", "note": "Its own record lists a doubt.", "r²SCAN+rVV10": 3.68, "PBEsol": 3.3, "LDA": 3.36, "HSE06": 4.96, "dielectric-dependent hybrid": 5.49}, {"member": "Zr", "r²SCAN+rVV10": 3.0, "PBEsol": 2.58, "LDA": 2.58, "HSE06": 4.12, "dielectric-dependent hybrid": 4.57}], "agreement": {"margin": 0.02, "all methods": {"on_each_member's_sign": {"agree": 3, "disagree": 0}, "on_each_pair's_order": {"agree": 3, "disagree": 0}}, "PBEsol against r²SCAN+rVV10": {"on_each_member's_sign": {"agree": 3, "disagree": 0}, "on_each_pair's_order": {"agree": 3, "disagree": 0}, "mean_difference": -0.407, "mean_absolute_difference_as_percent_of_the_mean_size": 12.5, "mean_absolute_difference_in_changes_between_members_as_percent_of_their_mean_size": 5.9}, "LDA against r²SCAN+rVV10": {"on_each_member's_sign": {"agree": 3, "disagree": 0}, "on_each_pair's_order": {"agree": 3, "disagree": 0}, "mean_difference": -0.383, "mean_absolute_difference_as_percent_of_the_mean_size": 11.8, "mean_absolute_difference_in_changes_between_members_as_percent_of_their_mean_size": 14.7}, "HSE06 against r²SCAN+rVV10": {"on_each_member's_sign": {"agree": 3, "disagree": 0}, "on_each_pair's_order": {"agree": 3, "disagree": 0}, "mean_difference": 1.18, "mean_absolute_difference_as_percent_of_the_mean_size": 36.2, "mean_absolute_difference_in_changes_between_members_as_percent_of_their_mean_size": 23.5}, "dielectric-dependent hybrid against r²SCAN+rVV10": {"on_each_member's_sign": {"agree": 3, "disagree": 0}, "on_each_pair's_order": {"agree": 3, "disagree": 0}, "mean_difference": 1.66, "mean_absolute_difference_as_percent_of_the_mean_size": 51.1, "mean_absolute_difference_in_changes_between_members_as_percent_of_their_mean_size": 35.3}}}]}